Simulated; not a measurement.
{"formula": "La7NBr12", "space_group": "R-3", "property": "band gap", "method": {"name": "HSE06, without phonons or spin–orbit coupling", "program": "dft", "known_error": "In our tests HSE06 left no gap in two magnets that are measured to have one of about 1 eV or more."}, "notes": ["The calculation keeps the crystal's symmetry, so it could miss a gap that needs orbitals or charges to order, or atoms to pair.", "The remaining notes are on the crystal's structure and ground state.", "Without a U, r²SCAN+rVV10 can turn an insulating oxide or halide with moments into a metal.", "r²SCAN+rVV10 can give a metal moments that are too large, or that the real one lacks, and can choose the wrong order."], "caution": "Some of these results are doubtful; see the notes after them.", "values": {"band_gap_eV": 0.0}, "structure": {"cell": {"a": 14.811, "c": 10.043}, "sites": [["La", "3a", 0, 0, 0], ["La", "18f", 0.0429, 0.1575, 0.3468], ["N", "3b", 0, 0, 0.5], ["Br", "18f", 0.0202, 0.5869, 0.1651], ["Br", "18f", 0.0529, 0.1944, 0.8434]], "relaxed_in": "r²SCAN+rVV10", "starting_structure": "a calculated one from the Alexandria database"}, "ground_state": {"method": "r²SCAN+rVV10", "program": "dft", "energy_above_hull_meV_per_atom": 69, "band_gap_eV": 0.0, "magnetic_order": "ferromagnetic", "kind_of_order_is_decided_in_this_method": false}, "notes_on_the_results": {"notes": ["It isn't counted as a half-metal in HSE06: the majority spin has a gap of 0.53 eV, but the Fermi level lies at or beyond its lower edge.", "HSE06's run for the gap ends with other moments than the ground state's: the net moment per formula unit goes from 1.97 to 1.33 μB.", "The remaining notes are on the crystal's structure and ground state.", "The magnetic order is undecided, since a rougher run with opposed spins, which are slight within the atomic spheres, ended near or below parallel spins and wasn't followed up."]}, "run_times": {"this_property": ["HSE06 single point with band energies (20 atoms, 3×3×3 k-mesh, bands at 11 k-points, spin-polarised): 3.3 min on 16 vCPUs (Intel Xeon)."]}}